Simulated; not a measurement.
{"formula": "Sc4Co2PdZn", "space_group": "R-3m", "property": "magnetic moments under pressure", "method": {"name": "r²SCAN, from cells of slightly less and more volume with the shape and atoms relaxed, at 0 K", "program": "dft", "known_error": "In our tests of r²SCAN on three strongly magnetic metals, the net moment's fall with pressure was within 12% of the measured one in two of them, but three times too small in YFe₂, and in 29 crystals whose d ln m/d ln V was 1 or more, another meta-GGA found no magnetic order in half, and typically differed by a factor of two in the rest."}, "notes": ["The remaining notes are on the crystal's structure and ground state.", "r²SCAN puts the magnetic metals Cr, Fe and Co too low in energy beside many of their compounds, so one that has been made can seem unstable, most of all where that element is among its competing phases.", "r²SCAN can give a metal moments that are too large, or that the real one lacks, and can choose the wrong order."], "caution": "The crystal's structure or ground state is in some doubt; see the notes after the results.", "structure": {"cell": {"a": 4.577, "c": 22.464}, "sites": [["Sc", "6c", 0, 0, 0.1247], ["Sc", "6c", 0, 0, 0.375], ["Co", "6c", 0, 0, 0.2494], ["Pd", "3a", 0, 0, 0], ["Zn", "3b", 0, 0, 0.5]], "relaxed_in": "r²SCAN", "starting_structure": "a calculated one from the Alexandria database"}, "values": {"log_moment_slope_with_log_volume": 1.3, "hydrostatic_bulk_modulus_GPa": 97.3}, "ground_state": {"method": "r²SCAN", "program": "dft", "energy_above_hull_meV_per_atom": 47, "magnetic_order": "antiferromagnetic"}, "notes_on_the_results": {"notes": ["With 2% less and more volume (steps of 0.02 in ln V), and the shape and atoms relaxed, in the same magnetic order, the pressure changes by +2.03 and −1.87 GPa, which is a bulk modulus of 97.3 GPa. Each 1% of volume changes a by 0.33% and c by 0.34%.", "The integral of the spin density's size, which is 0.55 μB per atom, changes by −2.67% when squeezed and by +2.52% when stretched, so d ln m/d ln V is 1.30.", "The remaining notes are on the crystal's structure and ground state.", "In its magnetic order, a distortion shifts atoms by up to 0.01 Å, which is averaged out in the structure that is given."]}, "run_times": {"this_property": ["r²SCAN relaxation in a fixed cell, 7 runs (16 atoms, 384 k-points, spin-polarised): from 38 s (2 steps) to 3.0 min (3 steps) on 16 vCPUs, summing to 10 min."]}}